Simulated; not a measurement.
{"formula": "La2AgSb4", "space_group": "P-4m2", "property": "Mössbauer parameters", "of": {"nucleus": "121Sb"}, "method": {"name": "r²SCAN+rVV10", "program": "dft", "known_error": "In our tests its isomer shifts missed 16 measured ones by 0.5 mm/s on average, and its quadrupole couplings missed 83 measured ones of various elements, three of them Sb's, by 10% in the median."}, "notes": ["The parameters are for atoms at rest. Velocities are for the γ ray of 37.13 keV. The coupling is eQVzz, for the ground level's tabulated quadrupole moment Q of −543 mb (Stone, IAEA, INDC(NDS)-0833, 2021). A site's number counts its element's sites in the structure's order.", "The isomer shift is against InSb, from the density at the nucleus by a straight line that is fitted to the measured shifts of 16 sites. In our tests that line put InSb itself at +0.47 mm/s, and not at zero. How well it ranks similar crystals hasn't been tested.", "Spin–orbit coupling is left out, which can move the gradients at and beside Sb. In our tests it moved some heavy elements' by next to nothing, and Bi's in Bi₂Se₃ by over half."], "structure": {"cell": {"a": 4.483, "c": 10.064}, "sites": [["La", "2g", 0, 0.5, 0.2437], ["Ag", "1a", 0, 0, 0], ["Sb", "1c", 0.5, 0.5, 0.5], ["Sb", "1d", 0, 0, 0.5], ["Sb", "2g", 0, 0.5, 0.8484]], "relaxed_in": "r²SCAN+rVV10", "starting_structure": "a calculated one from the Alexandria database"}, "values": {"sites": {"Sb1": {"isomer_shift_mm_per_s": -1.24, "quadrupole_coupling_mm_per_s": 18.33, "Vzz_1e21_V_per_m2": -41.8, "asymmetry": 0, "Vzz_axis": "along c"}, "Sb2": {"isomer_shift_mm_per_s": -1.37, "quadrupole_coupling_mm_per_s": 17.74, "Vzz_1e21_V_per_m2": -40.5, "asymmetry": 0, "Vzz_axis": "along c"}, "Sb3": {"isomer_shift_mm_per_s": 0.5, "quadrupole_coupling_mm_per_s": -8.84, "Vzz_1e21_V_per_m2": 20.2, "asymmetry": 0.67, "Vzz_axis": "along c"}}, "mean_isomer_shift_mm_per_s": -0.4}, "ground_state": {"method": "r²SCAN+rVV10", "program": "dft", "energy_above_hull_meV_per_atom": 71, "magnetic_order": "none"}, "notes_on_the_results": {"notes": ["By Löwdin's projections, Sb1's valence shell holds 1.68 s and 3.36 p electrons, of which the p orbital along the axis of Vzz holds 1.38 electrons, and the two across it 0.99 each on average; Sb2's valence shell holds 1.69 s and 3.35 p electrons, of which the p orbital along the axis of Vzz holds 1.37 electrons, and the two across it 0.99 each on average; Sb3's valence shell holds 1.61 s and 3.76 p electrons, of which the p orbital along the axis of Vzz holds 1.17 electrons, and the two across it 1.29 each on average. These counts move charge from anions to cations, so they compare only between sites with like neighbours, and to about 0.03 electron. In our tests such counts followed large changes of a gradient, but not always those of about 10%. In a few test crystals an s electron was worth about −19 mm/s of shift, and a p electron +1."]}, "run_times": {"this_property": ["r²SCAN+rVV10 single point with electric field gradients, 2 runs (7 atoms): 15 s (968 k-points) and 20 s (1,960 k-points) on 16 vCPUs (AMD EPYC).", "r²SCAN+rVV10 single point (7 atoms, 432 k-points): 39 s on 4 vCPUs (AMD EPYC).", "Together these used 12 vCPU-minutes."]}}